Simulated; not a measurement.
{"formula": "La2Ni3Si", "space_group": "Fmmm", "property": "orbital make-up of the electronic states", "method": {"name": "r²SCAN, with Löwdin's projections of the states", "program": "our DFT code", "known_error": "In our tests on 61 crystals, our DFT code and VASP agreed within 0.05 eV on a centre and 1 point on a share nine times in ten, but another choice of orbitals often changes a share by 10 to 60% of itself, and typically moves a centre by 0.1 eV, or by 0.3 for an early metal's d and 0.7 for a metal's p."}, "notes": ["Our DFT code projects the states on free atoms' orbitals, made orthogonal by Löwdin's method, and our own script averages over energy, so counts and shares are approximate.", "A shell's centre is the mean energy of the middle 80% of its filled states, over all its element's atoms, and its marks are the means around their 10% and 90% points. Its count includes its share of the bonds, so a formally empty shell has one too.", "Energies are from the Fermi level, and states are counted down to −12 eV, or −17 for La 5d and Si 3p. A shell may have gaps between its marks, so its centre is a mean and needn't be a level. Weight in a distant band can pull a mark far out, and the centre too.", "Densities of states are of both spins, and are converged to about 5%, except beside narrow peaks and in dips. Those at the Fermi level are averaged over about 0.1 eV, so beside a steep edge they take in its tail.", "The rest of the states lies in shells that aren't named, such as most elements' outer s, or in no orbital, as between the atoms. Most metals' empty p shells aren't projected on, so their neighbours' counts and shares take in part of that weight.", "The d shell of La is wide enough to take in part of the neighbours' states, so its weight in the filled states and at the Fermi level can be too high.", "The f shell of La is empty in the free atom, so its count is mixed in from other states, and its weight in the filled states and at the Fermi level depends much on the projection."], "values": {"filled_shells": {"La 5d": {"electrons_per_atom": 2.3, "centre_eV": -2.28, "lower_mark_eV": -5.6, "upper_mark_eV": -0.4}, "La 4f": {"electrons_per_atom": 0.2, "centre_eV": -1.58, "lower_mark_eV": -3.3, "upper_mark_eV": -0.3}, "Ni 3d": {"electrons_per_atom": 8.9, "centre_eV": -1.82, "lower_mark_eV": -2.8, "upper_mark_eV": -0.8}, "Si 3p": {"electrons_per_atom": 3.0, "centre_eV": -2.72, "lower_mark_eV": -5.4, "upper_mark_eV": -0.4}}, "states_at_the_fermi_level_per_eV_per_atom": 0.62, "mean_states_per_eV_per_atom_in_ranges_from_the_fermi_level": {"−1.5 to 0 eV": 1.37, "−0.3 to 0 eV": 0.79, "0 to 0.3 eV": 0.72, "0 to 1.5 eV": 0.87}, "shares_at_the_fermi_level_percent": {"Ni 3d": 37, "La 5d": 28, "Si 3p": 17, "La 4f": 3, "the rest": 14}, "states_at_the_fermi_level_per_eV_per_atom_of_its_element": {"La 5d": 0.53, "La 4f": 0.063, "Ni 3d": 0.47, "Si 3p": 0.64}}, "structure": {"cell": {"a": 8.148, "b": 8.296, "c": 14.055}, "sites": [["La", "8f", 0.25, 0.25, 0.25], ["La", "8h", 0, 0.2428, 0], ["Ni", "8i", 0, 0, 0.1698], ["Ni", "16n", 0.2445, 0, 0.4152], ["Si", "8i", 0, 0, 0.334]], "relaxed_in": "r²SCAN", "starting_structure": "a calculated one from the Alexandria database"}, "ground_state": {"method": "r²SCAN", "program": "our DFT code", "energy_above_hull_meV_per_atom": 75, "magnetic_order": "none"}, "notes_on_the_results": {"notes": ["Within 1.5 eV of the Fermi level the density of states, per eV and atom and averaged over about 0.1 eV, is highest (2.28) at the lower end of that range. Within 1.5 eV of the Fermi level it is lowest (0.59) at +0.50 eV."]}, "run_times": {"this_property": ["Our DFT code, r²SCAN single point with density of states (12 atoms, 7×7×7 k-mesh, 12×12×12 k-mesh for the density of states): 43 s on 16 vCPUs (AMD EPYC)."]}}